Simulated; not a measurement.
{"formula": "KZnVCl6", "space_group": "C2/c", "property": "band gap", "method": {"name": "HSE06, without phonons or spin–orbit coupling", "program": "dft", "known_error": "In our tests on 44 magnetic insulators of 3d metals, HSE06 missed the measured gap, mostly an edge of absorption, by 0.7 eV on average, and was usually too wide."}, "notes": ["Whether the gap is direct is judged in the zone of the magnetic cell, which is twice as large as the crystal's primitive cell and folds its bands.", "Excitations within a partly filled d shell can absorb light far below this gap.", "The remaining notes are on the crystal's structure and ground state.", "r²SCAN+U+rVV10 can choose the wrong magnetic order, or give one to a crystal that really has none.", "With a U, an order of the d orbitals can distort a crystal far more than it really does."], "structure": {"cell": {"a": 6.306, "b": 10.852, "c": 13.528, "beta": 90.72}, "sites": [["K", "4a", 0, 0, 0], ["Zn", "4e", 0, 0.3319, 0.25], ["V", "4e", 0, 0.6678, 0.25], ["Cl", "8f", 0.1239, 0.4977, 0.8534], ["Cl", "8f", 0.1801, 0.1886, 0.8527], ["Cl", "8f", 0.1898, 0.1818, 0.3512]], "relaxed_in": "r²SCAN+U+rVV10 (U = 1 eV on V)", "starting_structure": "a calculated one from the Alexandria database"}, "values": {"band_gap_eV": 3.02, "gap_type": "direct", "least_direct_gap_eV": 3.02, "sizes_of_the_largest_moments_within_atomic_spheres_μB": {"V": 1.75}}, "ground_state": {"method": "r²SCAN+U+rVV10", "program": "dft", "energy_above_hull_meV_per_atom": 17, "band_gap_eV": 1.59, "magnetic_order": "antiferromagnetic"}, "notes_on_the_results": {"notes": ["The remaining notes are on the crystal's structure and ground state.", "The crystal's relaxation began in space group P-31c with 18 atoms in the primitive cell, and didn't keep that symmetry."]}, "run_times": {"this_property": ["HSE06 single point with band energies (36 atoms, 6 k-points, bands at 8 k-points, spin-polarised): 3.2 min on 32 vCPUs (Intel Xeon)."]}}